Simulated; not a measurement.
{"formula": "CrMn2ZnN", "space_group": "P4/mmm", "property": "orbital make-up of the electronic states", "method": {"name": "r²SCAN, with Löwdin's projections of the states", "program": "our DFT code", "known_error": "In our tests on 61 crystals, our DFT code and VASP agreed within 0.05 eV on a centre and 1 point on a share nine times in ten, but another choice of orbitals often changes a share by 10 to 60% of itself, and typically moves a centre by 0.1 eV, or by 0.3 for an early metal's d and 0.7 for a metal's p."}, "notes": ["Our DFT code projects the states on free atoms' orbitals, made orthogonal by Löwdin's method, and our own script averages over energy, so counts and shares are approximate.", "A shell's centre is the mean energy of the middle 80% of its filled states, over all its element's atoms, and its marks are the means around their 10% and 90% points. Its count includes its share of the bonds, so a formally empty shell has one too.", "What a shell has below the lowest energy that is counted, as in the 2s bands of N, O and F, is left out, so its count can be short.", "In our tests against measurement (in arXiv:1505.05245 and arXiv:2007.11150), r²SCAN put the d states of Zn and Cd 1.6 to 3.2 eV too high.", "Energies are from the Fermi level, and states are counted down to −12 eV, or −17 for Zn 3d. A shell may have gaps between its marks, so its centre is a mean and needn't be a level. Weight in a distant band can pull a mark far out, and the centre too.", "Densities of states are of both spins, and are converged to about 5%, except beside narrow peaks and in dips. Those at the Fermi level are averaged over about 0.1 eV, so beside a steep edge they take in its tail.", "The rest of the states lies in shells that aren't named, such as most elements' outer s, or in no orbital, as between the atoms. Most metals' empty p shells aren't projected on, so their neighbours' counts and shares take in part of that weight.", "The remaining notes are on the crystal's structure and ground state.", "A non-collinear magnetic order, of which none was calculated, may be lower.", "r²SCAN can give a metal moments that are too large, or that the real one lacks, and can choose the wrong order.", "r²SCAN's large moments on Mn made several metals' volumes over 5% too large in our tests."], "caution": "The crystal's structure or ground state is in some doubt; see the notes after the results.", "structure": {"cell": {"a": 3.987, "c": 3.878}, "sites": [["Cr", "1a", 0, 0, 0], ["Mn", "2e", 0, 0.5, 0.5], ["Zn", "1c", 0.5, 0.5, 0], ["N", "1b", 0, 0, 0.5]], "relaxed_in": "r²SCAN", "starting_structure": "a calculated one from the Alexandria database"}, "values": {"filled_shells": {"Cr 3d": {"electrons_per_atom": 5.1, "centre_eV": -2.29, "lower_mark_eV": -5.9, "upper_mark_eV": -0.7}, "Mn 3d": {"electrons_per_atom": 5.6, "centre_eV": -3.0, "lower_mark_eV": -5.6, "upper_mark_eV": -1.0}, "Zn 3d": {"electrons_per_atom": 10.0, "centre_eV": -7.43, "lower_mark_eV": -7.6, "upper_mark_eV": -7.2}, "N 2p": {"electrons_per_atom": 4.3, "centre_eV": -6.25, "lower_mark_eV": -7.9, "upper_mark_eV": -3.2}}, "states_at_the_fermi_level_per_eV_per_atom": 0.2, "mean_states_per_eV_per_atom_in_ranges_from_the_fermi_level": {"−1.5 to 0 eV": 0.54, "−0.3 to 0 eV": 0.42, "0 to 0.3 eV": 0.31, "0 to 1.5 eV": 0.61}, "shares_at_the_fermi_level_percent": {"Mn 3d": 42, "Cr 3d": 33, "N 2p": 3, "Zn 3d": 1, "the rest": 21}, "states_at_the_fermi_level_per_eV_per_atom_of_its_element": {"Cr 3d": 0.32, "Mn 3d": 0.21, "Zn 3d": 0.009, "N 2p": 0.034}}, "ground_state": {"method": "r²SCAN", "program": "our DFT code", "energy_above_hull_meV_per_atom": 48, "magnetic_order": "antiferromagnetic", "kind_of_order_is_decided_in_this_method": false}, "notes_on_the_results": {"notes": ["Within 1.5 eV of the Fermi level the density of states, per eV and atom and averaged over about 0.1 eV, is highest (0.92) at +1.30 eV. Within 1.5 eV of the Fermi level it is lowest (0.20) at the Fermi level.", "The remaining notes are on the crystal's structure and ground state.", "The magnetic order is undecided, since the lowest states are too close to rank with confidence.", "In its magnetic order, a distortion shifts atoms by up to 0.07 Å, which is averaged out in the structure that is given."]}, "run_times": {"this_property": ["Our DFT code, r²SCAN single point with density of states (10 atoms, 405 k-points, 2,601-point k-mesh for the density of states, spin-polarised): 29 s on 16 vCPUs (AMD EPYC)."]}}